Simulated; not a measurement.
{"formula": "Sc2AlSn2", "space_group": "Immm", "property": "Mössbauer parameters", "of": {"nucleus": "119Sn"}, "method": {"name": "r²SCAN", "program": "dft", "known_error": "In our tests its isomer shifts missed 27 measured ones by 0.12 mm/s on average, and its splittings were typically a quarter off, and too large for tin(II)."}, "notes": ["The parameters are for atoms at rest. Velocities are for the γ ray of 23.87 keV. The splitting has the sign of eQVzz, for the excited level's tabulated quadrupole moment Q of −132 mb (Stone, IAEA, INDC(NDS)-0833, 2021).", "The isomer shift is against CaSnO₃ or SnO₂, from the density at the nucleus by a straight line that is fitted to the measured shifts of 27 sites. How well it ranks similar crystals hasn't been tested.", "Spin–orbit coupling is left out, which can move the gradients at and beside Sn. In our tests it moved some heavy elements' by next to nothing, and Bi's in Bi₂Se₃ by over half.", "Where the asymmetry is near 1, the signs and Vzz's axis say little."], "structure": {"cell": {"a": 4.122, "b": 6.535, "c": 8.368}, "sites": [["Sc", "4i", 0, 0, 0.2848], ["Al", "2b", 0, 0.5, 0.5], ["Sn", "4g", 0, 0.2817, 0]], "relaxed_in": "r²SCAN", "starting_structure": "a guess, made by putting other elements into a structure that a learned potential had relaxed, and scaling its cell"}, "values": {"sites": {"Sn": {"isomer_shift_mm_per_s": 1.87, "quadrupole_splitting_mm_per_s": -1.43, "Vzz_1e21_V_per_m2": 15.3, "asymmetry": 0.89, "Vzz_axis": "along b (towards a neighbouring Sn)"}}}, "ground_state": {"method": "r²SCAN", "program": "dft", "energy_above_hull_meV_per_atom": 136, "magnetic_order": "none"}, "notes_on_the_results": {"notes": ["By Löwdin's projections, Sn's valence shell holds 1.33 s and 3.15 p electrons, of which the p orbital along the axis of Vzz holds 0.87 electrons, and the two across it 1.14 each on average. These counts move charge from anions to cations, so they compare only between sites with like neighbours, and to about 0.03 electron. In our tests such counts followed large changes of a gradient, but not always those of about 10%. In a few test crystals an s electron was worth about +3.6 mm/s of shift, and a p electron −0.4."]}, "run_times": {"this_property": ["r²SCAN single point with electric field gradients (5 atoms, 4,000 k-points): 23 s on 16 vCPUs (Intel Xeon).", "r²SCAN single point with electric field gradients (5 atoms, 1,728 k-points): 14 s on 4 vCPUs (AMD EPYC).", "r²SCAN single point (5 atoms, 768 k-points): 10 s on 4 vCPUs (AMD EPYC).", "Together these used 7.7 vCPU-minutes."]}}